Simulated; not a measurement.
{"material": "amorphous As₁₉Sb₁₂Si₉Se₄₁.₄Te₁₈.₆", "family": "chalcogenide glasses", "design": {"Ge": 0, "As": 19, "Sb": 12, "Si": 9, "Ga": 0, "chalcogens": {"Se": 69, "Te": 31}}, "nominal_atomic_percent": {"As": 19, "Sb": 12, "Si": 9, "Se": 41.4, "Te": 18.6}, "method": "One small cell of this glass, which a learned potential quenched from the melt. r²SCAN-D3 in the DFT code relaxed the atoms without spin, in a cell whose volume the potential had set, and HSE06 was run on the result. A gap lies between a cell's highest filled and lowest empty levels at Γ. The gap without tail states leaves about four orbitals per hundred atoms out of each band. The formation energy is from the elements' crystals, with no correction. The quench is many orders of magnitude faster than any real melt's, and the glass has no hydrogen or pores, so a deposited film may be denser or lighter. This composition may crystallise or unmix when it is really melted. In tests r²SCAN-D3 lowered the potential's resting cells by 20 to 75 meV/atom, so the potential's structures are approximate. No glass with Sb and without Ge was compared with measurements. In such selenides this potential has given Sb four Se at 2.72 Å, where measured Ge–Ga–Sb–Se glasses have three at 2.58 Å, so this network may be its artefact.", "check_against_measurements": "None of these values has been checked against measurements.", "atoms_in_the_cell": {"As": 16, "Sb": 10, "Se": 34, "Si": 7, "Te": 15}, "shows_crystalline_order": false, "formation_energy_ev_per_atom": -0.117, "r2scan_gap_ev": 1.026, "r2scan_gap_without_tail_states_ev": 1.523, "hse06_gap_ev": 1.448, "hse06_gap_without_tail_states_ev": 1.962, "relaxation": {"converged": true, "steps": 18, "energy_change_ev": -1.463, "largest_force_left_ev_per_angstrom": 0.028}, "structure_from_the_learned_potential": {"cubic_cell_side_angstrom": 13.834, "positions_angstrom": {"As": [[10.558, 13.335, 12.962], [7.045, 10.375, 6.246], [4.099, 7.71, 2.669], [1.275, 13.052, 5.562], [7.58, 0.022, 2.899], [4.172, 13.178, 2.211], [3.689, 13.815, 10.246], [9.625, 11.587, 0.719], [0.908, 3.169, 5.768], [13.382, 2.304, 7.732], [12.046, 3.781, 13.604], [2.171, 9.6, 5.259], [8.179, 9.011, 2.503], [4.452, 8.683, 4.924], [3.963, 7.552, 12.696], [7.897, 10.283, 9.46]], "Sb": [[7.415, 6.401, 11.937], [11.195, 7.395, 0.746], [5.459, 3.429, 5.332], [2.62, 11.308, 10.333], [1.183, 5.409, 12.728], [10.17, 3.641, 7.279], [11.217, 2.383, 3.847], [11.984, 7.891, 6.721], [4.05, 2.412, 12.991], [0.692, 1.563, 11.144]], "Se": [[12.435, 9.517, 3.108], [8.939, 9.804, 13.041], [13.03, 6.022, 2.037], [2.729, 11.438, 6.706], [0.167, 6.651, 5.261], [12.62, 9.418, 12.022], [12.83, 12.812, 13.626], [9.843, 8.819, 9.72], [4.95, 0.034, 12.279], [0.015, 8.44, 8.447], [7.423, 12.604, 0.826], [11.39, 1.344, 6.727], [7.105, 3.888, 12.704], [0.198, 12.142, 9.888], [7.555, 1.752, 6.454], [5.623, 13.001, 4.1], [2.02, 11.222, 12.83], [3.358, 5.008, 4.424], [12.465, 4.494, 8.188], [1.806, 7.67, 11.639], [1.926, 8.675, 2.005], [8.756, 11.478, 7.546], [13.823, 2.62, 3.62], [11.101, 5.753, 12.556], [10.417, 4.742, 4.978], [6.353, 5.666, 6.336], [5.427, 3.129, 9.351], [8.512, 1.556, 10.052], [8.439, 5.383, 9.746], [3.493, 5.465, 0.106], [10.485, 12.332, 10.758], [6.445, 8.918, 8.089], [5.106, 6.636, 10.798], [3.081, 6.663, 7.802]], "Si": [[0.121, 7.786, 3.146], [1.455, 7.901, 6.798], [7.393, 3.508, 10.473], [10.533, 10.152, 11.435], [4.28, 6.491, 5.862], [13.734, 11.444, 12.044], [6.765, 1.451, 8.549]], "Te": [[1.914, 4.003, 10.401], [1.657, 12.752, 2.959], [12.437, 10.404, 5.533], [8.453, 8.488, 5.056], [11.802, 2.327, 11.415], [2.745, 1.322, 6.098], [9.357, 12.503, 4.317], [6.676, 3.466, 2.782], [5.682, 9.551, 1.638], [8.734, 6.514, 1.859], [1.413, 1.763, 0.009], [11.623, 13.323, 3.056], [5.6, 13.051, 8.587], [10.015, 3.01, 1.241], [4.305, 2.091, 2.038]]}}, "structure_relaxed_by_dft": {"cubic_cell_side_angstrom": 13.834, "positions_angstrom": {"As": [[10.596, 13.229, 12.914], [6.866, 10.447, 6.202], [4.221, 7.67, 2.833], [1.42, 12.942, 5.248], [8.036, 13.816, 2.941], [4.64, 13.379, 2.108], [3.516, 0.175, 9.857], [10.121, 11.488, 0.792], [0.762, 3.056, 5.929], [13.274, 2.409, 7.948], [11.919, 3.968, 13.689], [2.214, 9.555, 5.418], [8.122, 9.189, 2.51], [4.493, 8.65, 5.129], [3.808, 7.637, 12.776], [8.011, 10.256, 9.379]], "Sb": [[7.555, 6.294, 12.317], [11.032, 7.604, 0.772], [5.421, 3.363, 5.466], [2.551, 11.427, 9.857], [1.068, 5.351, 12.496], [10.016, 3.645, 7.451], [10.946, 2.341, 4.003], [11.982, 7.769, 6.638], [3.829, 2.706, 12.738], [0.397, 1.501, 11.393]], "Se": [[12.458, 9.397, 3.172], [9.046, 9.239, 12.844], [13.086, 6.077, 1.903], [2.853, 11.535, 6.634], [0.285, 6.624, 5.272], [12.686, 9.407, 12.072], [13.014, 13.047, 13.215], [10.037, 8.793, 9.374], [4.432, 0.227, 12.077], [13.721, 8.248, 8.52], [7.884, 12.41, 0.932], [11.25, 1.375, 7.094], [7.019, 3.691, 12.788], [0.024, 12.038, 9.585], [7.762, 1.884, 6.446], [5.937, 13.253, 4.095], [2.068, 11.298, 12.476], [3.303, 5.014, 4.557], [12.49, 4.642, 8.192], [1.865, 7.637, 11.407], [2.075, 8.639, 2.175], [8.63, 11.623, 7.516], [13.59, 2.341, 3.861], [10.946, 5.927, 12.627], [10.189, 4.604, 5.031], [6.352, 5.592, 6.408], [5.506, 3.14, 9.251], [8.481, 1.534, 10.1], [8.412, 5.436, 9.982], [3.192, 5.559, 0.134], [10.38, 12.109, 10.777], [6.373, 9.028, 8.104], [5.317, 6.848, 11.066], [3.079, 6.614, 7.959]], "Si": [[0.196, 7.691, 3.133], [1.503, 7.88, 6.971], [7.38, 3.492, 10.558], [10.567, 9.891, 11.331], [4.281, 6.44, 5.992], [13.761, 11.414, 11.78], [6.856, 1.45, 8.483]], "Te": [[2.069, 3.668, 10.383], [2.251, 12.542, 2.766], [12.533, 10.302, 5.555], [8.181, 8.506, 5.023], [11.663, 2.644, 11.447], [2.659, 1.231, 6.097], [9.666, 12.367, 4.421], [6.519, 3.341, 2.849], [5.649, 9.607, 1.663], [8.723, 6.628, 2.085], [1.208, 2.349, 0.132], [11.505, 13.075, 2.523], [5.589, 13.106, 8.517], [9.969, 3.133, 1.362], [4.137, 2.226, 2.071]]}}, "run_times": ["a learned potential's quench at 0.5 K/ps in LAMMPS, 4 melts to a run, 4 runs (399 to 401 atoms): 4,004 to 7,895 s each on 4 vCPUs (AMD EPYC, Intel Xeon).", "a learned potential's quench of 6 small cells in LAMMPS (79 atoms): 246 s on 4 vCPUs (AMD EPYC).", "r²SCAN-D3 relaxation, 6 runs (78 to 82 atoms): 124 to 296 s each on 16 vCPUs (AMD EPYC).", "r²SCAN-D3 single point, 6 runs (78 to 82 atoms): 8 to 16 s each on 16 vCPUs (AMD EPYC).", "HSE06 single point, 6 runs (78 to 82 atoms): 30 to 124 s each on 16 vCPUs (AMD EPYC, Intel Xeon)."]}